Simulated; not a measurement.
{"material": "amorphous Si₀.₈La₀.₂O₁.₃₈N₀.₃₅ on GaN", "family": "amorphous insulators on GaN and silicon carbide", "design": {"channel": "GaN", "host": "Si", "guest": "La", "share": 0.2, "nitrogen": 0.2}, "what": "one cell of amorphous Si₀.₈La₀.₂O₁.₃₈N₀.₃₅", "formula": "La8N14O55Si32", "method": "Quenched from the melt with the learned potential PET-MAD, which also gave the vibrations, and relaxed with its cell in r²SCAN (our DFT code). The gap with vibrations is from one snapshot, so its difference from the gap at rest is noisy. A gap is at Γ. It passes over one filled level for every 20 anions, and up to as many empty ones that are spread over fewer than ten atoms. The optical permittivity is from r²SCAN in VASP.", "check_against_measurements": {"summary": "Barriers for holes were compared with 18 photoemission values from three groups, mostly of simple oxides on GaN. A change of insulator within one group's values was 0.63 eV off, against 1.03 eV for predicting no change, but among the metal oxides alone it was hardly better than predicting no change. Barriers for electrons failed the same check (1.6 eV off, no better than no change), and oxynitrides, the interface's own dipole and the other properties are unchecked.", "properties": {"barrier for holes": {"bar": "missed, with an error in a change of 0.63 eV, where 0.5 was allowed and predicting no change gives 1.03", "least_change_taken_as_resolved": "0.65 eV"}}, "failed": {"barrier for electrons": "an error in a change of 1.63 eV, against a bar of 0.50 and 1.60 for predicting no change"}}, "known_limit": "Against 12 measured cases on GaN and SiC, ten of this method's conduction edges were within about 0.8 eV, as often high as low. MgO's was about 3 eV too low, and that of an oxide of Al and Ti 1.5 eV too high. So a change in the barrier for electrons between insulators was no better than predicting none.", "caveats": ["By our own rule, a cell is partly crystallised if its cations' strongest Bragg peak is over half a perfect crystal's. Glassy ones have 0.15 to 0.4 of it, and some lie between.", "The hybrid's gaps of these glasses can miss those of real films by about 2 eV either way. Silica's is 9.9 eV against a measured 8.9 (Afanas'ev and Stesmans, 2000), and MgO's barriers on GaN are 2.3 eV for holes and 0.1 for electrons, against a measured 1.2 and 2.8 (Supardan and colleagues, 2019)."], "quench_ps": 13.8, "partly_crystallised": false, "density_g_cm3": 3.385, "optical_permittivity_zz": 2.876, "gap_ev": {"r2scan": 4.554, "hse06": 5.641, "dielectric_dependent_pbe0": 7.287, "dielectric_dependent_pbe0_with_vibrations": 6.996}, "cations": {"La": {"anions_around": 6.625, "median_bond_angstrom": 2.488}, "Si": {"anions_around": 3.969, "median_bond_angstrom": 1.646}}, "largest_force_left_ev_angstrom": 0.031, "structure_from_learned_potential": {"lattice_angstrom": [[11.476, 0.0, 0.0], [0.0, 11.476, 0.0], [0.0, 0.0, 11.476]], "sites_fractional": [["O", 0.5426, 0.7571, 0.3636], ["O", 0.4154, 0.4367, 0.482], ["O", 0.0123, 0.4332, 0.4812], ["O", 0.175, 0.3092, 0.6147], ["N", 0.6124, 0.9535, 0.2376], ["O", 0.2432, 0.0078, 0.1229], ["Si", 0.8162, 0.3132, 0.0886], ["Si", 0.2303, 0.7354, 0.9053], ["Si", 0.3503, 0.3269, 0.4299], ["O", 0.5073, 0.9464, 0.8136], ["Si", 0.6946, 0.4187, 0.3068], ["O", 0.4366, 0.9378, 0.02], ["N", 0.9386, 0.9952, 0.4783], ["Si", 0.9532, 0.7456, 0.8323], ["Si", 0.5288, 0.0151, 0.9362], ["O", 0.5425, 0.5354, 0.9475], ["Si", 0.3247, 0.8948, 0.0923], ["Si", 0.412, 0.0753, 0.4322], ["N", 0.379, 0.8361, 0.2182], ["O", 0.6737, 0.6147, 0.643], ["La", 0.7565, 0.4955, 0.8207], ["Si", 0.6303, 0.0807, 0.2941], ["Si", 0.4926, 0.8284, 0.5186], ["O", 0.8235, 0.4438, 0.3565], ["N", 0.4698, 0.5024, 0.7187], ["N", 0.4011, 0.927, 0.4358], ["Si", 0.6498, 0.6699, 0.3031], ["O", 0.1342, 0.8847, 0.5534], ["O", 0.3224, 0.5171, 0.1358], ["N", 0.8949, 0.4099, 0.0115], ["La", 0.234, 0.7179, 0.6081], ["O", 0.297, 0.8244, 0.8136], ["O", 0.4657, 0.6812, 0.5446], ["O", 0.9788, 0.7731, 0.4381], ["Si", 0.9951, 0.2358, 0.2648], ["O", 0.4788, 0.1445, 0.9221], ["La", 0.3866, 0.5612, 0.3228], ["N", 0.0775, 0.2341, 0.0062], ["O", 0.8905, 0.7743, 0.9528], ["La", 0.8002, 0.7739, 0.597], ["N", 0.7665, 0.1741, 0.5486], ["O", 0.4073, 0.8639, 0.6339], ["O", 0.3358, 0.3824, 0.9415], ["Si", 0.9618, 0.46, 0.353], ["Si", 0.5305, 0.8392, 0.2389], ["Si", 0.5339, 0.6224, 0.658], ["La", 0.8084, 0.8928, 0.0857], ["O", 0.4058, 0.3164, 0.2996], ["O", 0.8915, 0.2196, 0.1673], ["O", 0.9552, 0.1777, 0.6874], ["Si", 0.2837, 0.2188, 0.6363], ["N", 0.348, 0.1915, 0.5027], ["Si", 0.4492, 0.5814, 0.8534], ["Si", 0.2744, 0.4916, 0.0065], ["O", 0.2376, 0.8021, 0.0296], ["O", 0.1102, 0.1541, 0.2541], ["O", 0.9417, 0.2144, 0.392], ["O", 0.5592, 0.1145, 0.4322], ["O", 0.888, 0.074, 0.9547], ["O", 0.9201, 0.7969, 0.2149], ["O", 0.6463, 0.3148, 0.3895], ["O", 0.5872, 0.3386, 0.8228], ["Si", 0.8577, 0.1116, 0.444], ["La", 0.0548, 0.0163, 0.7028], ["O", 0.1114, 0.0354, 0.9036], ["O", 0.7135, 0.3723, 0.1707], ["O", 0.3772, 0.2832, 0.7232], ["O", 0.7635, 0.0966, 0.3335], ["O", 0.2748, 0.731, 0.4033], ["Si", 0.8231, 0.2193, 0.6843], ["O", 0.3716, 0.0938, 0.2974], ["La", 0.2774, 0.1789, 0.9155], ["Si", 0.1302, 0.0206, 0.2089], ["O", 0.3669, 0.223, 0.0993], ["O", 0.7767, 0.6982, 0.365], ["Si", 0.422, 0.2, 0.2205], ["O", 0.1306, 0.4701, 0.0047], ["O", 0.9338, 0.851, 0.7365], ["O", 0.2175, 0.377, 0.4077], ["O", 0.6213, 0.7383, 0.177], ["Si", 0.501, 0.3548, 0.7146], ["O", 0.0204, 0.0106, 0.1158], ["N", 0.6696, 0.01, 0.9708], ["Si", 0.7542, 0.1164, 0.9204], ["N", 0.3071, 0.6066, 0.9081], ["Si", 0.1454, 0.4167, 0.5263], ["O", 0.75, 0.1452, 0.7837], ["O", 0.9829, 0.5913, 0.3077], ["O", 0.8096, 0.3569, 0.7063], ["O", 0.1851, 0.5387, 0.5783], ["O", 0.8913, 0.6387, 0.7618], ["Si", 0.2941, 0.8585, 0.346], ["Si", 0.4343, 0.8383, 0.7694], ["Si", 0.917, 0.7149, 0.3226], ["Si", 0.0331, 0.3702, 0.0111], ["O", 0.7343, 0.2387, 0.9972], ["La", 0.5299, 0.3388, 0.0139], ["N", 0.606, 0.5339, 0.3041], ["O", 0.0996, 0.7252, 0.8482], ["O", 0.5649, 0.1794, 0.2117], ["O", 0.2417, 0.1093, 0.7092], ["O", 0.6244, 0.8588, 0.5532], ["Si", 0.0238, 0.0961, 0.9943], ["Si", 0.6394, 0.2319, 0.502], ["O", 0.5661, 0.2922, 0.6027], ["N", 0.4965, 0.7063, 0.7812], ["Si", 0.0477, 0.9044, 0.4425], ["N", 0.153, 0.9255, 0.3247], ["O", 0.0243, 0.3747, 0.2566]]}, "structure_after_r2scan": {"lattice_angstrom": [[11.185, 0.241, -0.085], [0.241, 11.473, 0.093], [-0.085, 0.093, 11.803]], "sites_fractional": [["O", 0.5564, 0.7574, 0.3637], ["O", 0.4016, 0.4556, 0.4691], ["O", 0.9888, 0.4283, 0.4813], ["O", 0.1615, 0.3079, 0.6197], ["N", 0.6154, 0.9608, 0.2427], ["O", 0.248, 0.0041, 0.1277], ["Si", 0.8106, 0.3077, 0.088], ["Si", 0.2285, 0.741, 0.9056], ["Si", 0.3393, 0.3398, 0.4303], ["O", 0.4873, 0.9505, 0.8235], ["Si", 0.69, 0.416, 0.2951], ["O", 0.4489, 0.9342, 0.0311], ["N", 0.9462, 0.9919, 0.4857], ["Si", 0.9437, 0.7467, 0.8413], ["Si", 0.5272, 0.0121, 0.9407], ["O", 0.5462, 0.5319, 0.9369], ["Si", 0.3336, 0.8918, 0.0968], ["Si", 0.4083, 0.0834, 0.4314], ["N", 0.3863, 0.8333, 0.2233], ["O", 0.6814, 0.6152, 0.6504], ["La", 0.7613, 0.4895, 0.823], ["Si", 0.6295, 0.0866, 0.2995], ["Si", 0.4957, 0.8421, 0.5303], ["O", 0.8242, 0.4442, 0.3286], ["N", 0.4675, 0.5095, 0.7122], ["N", 0.405, 0.9326, 0.4363], ["Si", 0.6575, 0.6675, 0.3016], ["O", 0.1453, 0.8677, 0.554], ["O", 0.3252, 0.5112, 0.1159], ["N", 0.8862, 0.4073, 0.0152], ["La", 0.2534, 0.6915, 0.5981], ["O", 0.2829, 0.8268, 0.8064], ["O", 0.4753, 0.6956, 0.5491], ["O", 0.9861, 0.7697, 0.4369], ["Si", 0.9954, 0.2324, 0.2678], ["O", 0.4739, 0.144, 0.9311], ["La", 0.3841, 0.5656, 0.2964], ["N", 0.0751, 0.2289, 0.0056], ["O", 0.8722, 0.7737, 0.954], ["La", 0.812, 0.7685, 0.5981], ["N", 0.7709, 0.1775, 0.5505], ["O", 0.407, 0.8786, 0.6372], ["O", 0.3324, 0.382, 0.9259], ["Si", 0.964, 0.4558, 0.3479], ["Si", 0.5411, 0.8433, 0.246], ["Si", 0.5392, 0.6289, 0.661], ["La", 0.807, 0.8904, 0.0912], ["O", 0.3881, 0.3252, 0.3008], ["O", 0.889, 0.2185, 0.1723], ["O", 0.9621, 0.1608, 0.6923], ["Si", 0.2809, 0.221, 0.6342], ["N", 0.3436, 0.2009, 0.5019], ["Si", 0.4477, 0.5827, 0.8468], ["Si", 0.2698, 0.4904, 0.9917], ["O", 0.2545, 0.8012, 0.0266], ["O", 0.113, 0.149, 0.2525], ["O", 0.9464, 0.2098, 0.3927], ["O", 0.5582, 0.1219, 0.4329], ["O", 0.8923, 0.0678, 0.9531], ["O", 0.9298, 0.7935, 0.2187], ["O", 0.6481, 0.3193, 0.3869], ["O", 0.5852, 0.3357, 0.8173], ["Si", 0.8626, 0.1111, 0.4489], ["La", 0.07, 0.9985, 0.7058], ["O", 0.121, 0.0314, 0.9064], ["O", 0.6997, 0.3653, 0.1635], ["O", 0.3753, 0.2895, 0.7141], ["O", 0.7652, 0.099, 0.3414], ["O", 0.2864, 0.7277, 0.4016], ["Si", 0.8281, 0.2134, 0.686], ["O", 0.3653, 0.1034, 0.3002], ["La", 0.2718, 0.1833, 0.9079], ["Si", 0.133, 0.0159, 0.2109], ["O", 0.3579, 0.2337, 0.1011], ["O", 0.7877, 0.6864, 0.3641], ["Si", 0.4106, 0.2099, 0.2223], ["O", 0.1241, 0.466, 0.9958], ["O", 0.9278, 0.85, 0.7423], ["O", 0.1994, 0.3847, 0.4203], ["O", 0.6357, 0.7455, 0.1802], ["Si", 0.5004, 0.359, 0.7091], ["O", 0.0234, 0.0077, 0.1161], ["N", 0.673, 0.0065, 0.9636], ["Si", 0.7559, 0.1126, 0.9157], ["N", 0.3025, 0.6072, 0.8991], ["Si", 0.1233, 0.4164, 0.5349], ["O", 0.7504, 0.1445, 0.7828], ["O", 0.9998, 0.5858, 0.312], ["O", 0.8185, 0.3511, 0.7103], ["O", 0.1498, 0.5376, 0.592], ["O", 0.8933, 0.6364, 0.7732], ["Si", 0.3021, 0.8575, 0.3485], ["Si", 0.4239, 0.8445, 0.769], ["Si", 0.928, 0.7105, 0.3243], ["Si", 0.0288, 0.3662, 0.0104], ["O", 0.7341, 0.2328, 0.9952], ["La", 0.5254, 0.334, 0.0079], ["N", 0.6025, 0.5368, 0.2933], ["O", 0.0899, 0.733, 0.8703], ["O", 0.5584, 0.1873, 0.2184], ["O", 0.2483, 0.1097, 0.7073], ["O", 0.6322, 0.8658, 0.5578], ["Si", 0.0287, 0.0894, 0.9949], ["Si", 0.6405, 0.239, 0.4998], ["O", 0.5653, 0.3048, 0.595], ["N", 0.4906, 0.7098, 0.7783], ["Si", 0.0555, 0.8982, 0.4458], ["N", 0.1563, 0.9226, 0.3275], ["O", 0.0311, 0.368, 0.2591]]}, "run_times": ["r²SCAN and HSE06 on the channel's crystal in our DFT code (4 atoms): 11 s on 16 vCPUs (Intel Xeon).", "melt, quench and vibrations of the glass with PET-MAD, 6 runs (109 atoms): 843 to 1,256 s each on 4 vCPUs (Intel Xeon).", "r²SCAN relaxation of the glass in our DFT code, 6 runs (109 atoms): 175 to 300 s each on 16 vCPUs (AMD EPYC, Intel Xeon).", "levels of the glass in our DFT code, once with HSE06 and twice with dielectric-dependent PBE0, 6 runs (109 atoms): 195 to 388 s each on 16 vCPUs (AMD EPYC, Intel Xeon).", "melt and quench of the insulator on the channel with PET-MAD, 10 runs (299 atoms): 938 to 2,266 s each on 16 vCPUs (AMD EPYC, Intel Xeon).", "r²SCAN relaxation of the stack in our DFT code, 10 runs (389 atoms): 418 to 1,107 s each on 16 vCPUs (AMD EPYC, Intel Xeon)."]}